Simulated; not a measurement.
{"formula": "PbHfV2O8", "space_group": "P-3m1", "property": "spin–orbit splittings at the band edges", "method": {"name": "r²SCAN with spin–orbit coupling", "program": "dft", "known_error": "In our tests on 11 semiconductors with no atom heavier than tellurium, r²SCAN's split-off energies were typically 5% under the measured ones (in Carrier and Wei, arXiv:cond-mat/0403409), while its gaps are usually too narrow, and its spin splittings have had only one test against measurement (Sakano et al., arXiv:1205.3005)."}, "notes": ["The bands, and so the gap, were made self-consistent with spin–orbit coupling, with no atom moved.", "The crystal has an inversion, which with time reversal keeps every level twofold, so no band's spins are split.", "The remaining notes are on the crystal's structure and ground state.", "In our tests on thirteen oxides of pentavalent V, the gap in r²SCAN was from 13% narrower than the measured one to 30% wider, and more often wider.", "With spin–orbit coupling a gap in r²SCAN is usually too narrow, so it needn't be nearer the real one than the gap without."], "values": {"r²SCAN_gap_without_the_coupling_eV": 3.55, "r²SCAN_gap_with_the_coupling_eV": 3.43, "valence_top_at": "H", "conduction_bottom_at": "A", "valence_spin_splitting_meV": 0, "valence_spin_splitting_coefficient_α_eV_Å": 0, "conduction_spin_splitting_meV": 0, "conduction_spin_splitting_coefficient_α_eV_Å": 0}, "structure": {"cell": {"a": 5.624, "c": 6.876}, "sites": [["Pb", "1a", 0, 0, 0], ["Hf", "1b", 0, 0, 0.5], ["V", "2d", "1/3", "2/3", 0.231], ["O", "2d", "1/3", "2/3", 0.9941], ["O", "6i", 0.1639, 0.8361, 0.3099]], "relaxed_in": "r²SCAN", "starting_structure": "a calculated one from the Alexandria database"}, "ground_state": {"method": "r²SCAN", "program": "dft", "energy_above_hull_meV_per_atom": 29, "magnetic_order": "none"}, "notes_on_the_results": {"notes": ["Without the coupling, neither edge is a threefold level that lies clear of the other bands, so no split-off energy is given."]}, "run_times": {"this_property": ["r²SCAN+SOC single point with band energies (12 atoms, 4×4×4 k-mesh, with a search for the band edges over many further k-points): 11 s on 16 vCPUs (Intel Xeon)."]}}